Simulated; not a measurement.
{"formula": "Al2S3", "space_group": "R-3c", "property": "refractive index and optical absorption", "method": {"name": "r²SCAN by independent particles, moved to HSE06's gap, without excitons, local fields, phonons or spin–orbit coupling", "program": "dft", "known_error": "In our tests on 54 crystals with direct gaps over 1.2 eV, it missed the refractive index measured below the gap by 3% on average, while Abbe numbers were about a quarter too high, and absorption near the edge was often only half the measured."}, "notes": ["The onsets share the error of HSE06's gap. In our tests on 150 semiconductors to which it gave 1 to 4 eV, HSE06 missed the measured gap by 0.3 eV on average, and was up to about 1 eV too narrow in ionic ones.", "Coordinates of k are in the reciprocal axes of the conventional cell.", "The remaining notes are on the crystal's structure and ground state.", "A real form can lie above another if it is made at high pressure or temperature. DFT can also misrank two forms, as r²SCAN puts rutile above anatase, and hcp Co above bcc.", "The gap in r²SCAN is typically 20 to 30% too narrow, by our tests."], "caution": "The crystal's structure or ground state is in some doubt; see the notes after the results.", "structure": {"cell": {"a": 6.04, "c": 16.372}, "sites": [["Al", "12c", 0, 0, 0.1514], ["S", "18e", 0.3066, 0, 0.25]], "relaxed_in": "r²SCAN", "starting_structure": "a calculated one from the Materials Project"}, "values": {"refractive_index_at_long_wavelengths": 2.52, "electronic_permittivity": 6.36, "refractive_index_at_589_nm": 2.63, "refractive_index_at_589_nm_by_polarisation": {"across c": 2.62, "along c": 2.65}, "birefringence_at_long_wavelengths": 0.027, "birefringence_at_589_nm": 0.036, "abbe_number": 20, "onset_of_direct_absorption_at_1_per_μm_eV": 4.12, "onset_above_band_gap_eV": 0.75, "onset_of_direct_absorption_at_10_per_μm_eV": 4.6, "direct_absorption_at_589_nm_per_μm": 0, "efficiency_of_an_ideal_solar_cell_0.5_μm_thick_by_direct_absorption_percent": 0.0}, "ground_state": {"method": "r²SCAN", "program": "dft", "energy_above_hull_meV_per_atom": 38, "magnetic_order": "none"}, "notes_on_the_results": {"notes": ["Every transition is moved up by 0.51 eV, which makes the least direct gap 3.69 eV, as in HSE06. The band gap in HSE06 is 3.37 eV, and without phonons nothing is absorbed between the two.", "The transition across r²SCAN's least direct gap, at a point near k = (0, 0.02, 0.98), is forbidden or nearly so: its Kane energy 2|p|²/m is under 0.01 eV. The first transition at that point whose mean Kane energy is 1 eV or more lies 1.40 eV higher.", "Direct absorption that is under 1 per μm, but can still matter in a thick piece, begins at the least direct gap of 3.69 eV.", "Some polarisation reaches 1 per μm at 4.06 eV, and at 4.23 eV all of them do, a spread of 0.17 eV. By axis, it is first reached at 4.06 eV across c and 4.23 eV along c.", "Up to 11 eV, the mean ε₂, smoothed, has a peak of 14 at 7.1 eV.", "The remaining notes are on the crystal's structure and ground state.", "The crystal lies 38 meV per atom above another structure of this formula, one from the Materials Project in space group I4_1/amd."]}, "run_times": {"this_property": ["HSE06 single point with band energies (10 atoms, 4×4×4 k-mesh, bands at 5 k-points): 13 s on 16 vCPUs (AMD EPYC).", "r²SCAN single point with independent-particle optics, 2 runs (10 atoms, 100 k-points): 5 s (1 k-point for the optics, 18 empty bands) and 62 s (36 empty bands) on 4 vCPUs (AMD EPYC).", "Together these used 7.9 vCPU-minutes."]}}